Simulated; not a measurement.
{"formula": "RhGeO4", "space_group": "I4_1md", "property": "magnetic ordering temperature, exchange couplings and magnons", "method": {"name": "r²SCAN linear response, with a classical Monte Carlo", "program": "The DFT code and UppASD 6.0.2"}, "notes": ["These values belong to the calculated collinear order, which may well not be the real one, and another order would have others.", "The spins are turned slightly, with all the electrons free to relax, and the energy is mapped on E = −Σ J e·e over pairs of unit vectors, so a positive J favours parallel spins.", "The Curie–Weiss temperature is much rougher than an ordering temperature, and can have the wrong sign where couplings compete.", "A coupling's neighbours are the number of such pairs that an atom of its first site has, on average.", "An element's sites are numbered as they come in the structure.", "The remaining notes are on the crystal's structure and ground state.", "Without a U, r²SCAN can turn an insulating oxide or halide with moments into a metal.", "r²SCAN can give a metal moments that are too large, or that the real one lacks, and can choose the wrong order."], "caution": "Some of these results are doubtful; see the notes after them.", "structure": {"cell": {"a": 6.287, "c": 5.997}, "sites": [["Rh", "4a", 0, 0, 0], ["Ge", "4a", 0, 0, 0.4975], ["O", "8b", 0, 0.3038, 0.513], ["O", "8b", 0, 0.3075, 0.9923]], "relaxed_in": "r²SCAN", "starting_structure": "a calculated one from the Alexandria database"}, "values": {"curie_temperature_K": 108, "mean_field_temperature_K": 208, "curie_weiss_temperature_K": 208, "model_keeps_the_order": true, "magnon_bandwidth_meV": 262, "spin_wave_stiffness_meV_Å2": 107, "exchange_stiffness_pJ_per_m": 0.72, "mean_spins_with_what_they_induce_μB": {"Rh": 1.0}, "chief_couplings": [{"pair": "Rh–Rh", "distance_Å": 3.48, "neighbours": 4, "J_meV": 16.3}, {"pair": "Rh–Rh", "distance_Å": 5.36, "neighbours": 8, "J_meV": -0.9}, {"pair": "Rh–Rh", "distance_Å": 5.49, "neighbours": 4, "J_meV": 0.6}, {"pair": "Rh–Rh", "distance_Å": 6.29, "neighbours": 2, "J_meV": -1.8}, {"pair": "Rh–Rh", "distance_Å": 6.29, "neighbours": 2, "J_meV": -0.4}, {"pair": "Rh–Rh", "distance_Å": 8.34, "neighbours": 8, "J_meV": -0.42}]}, "ground_state": {"method": "r²SCAN", "program": "dft", "energy_above_hull_meV_per_atom": 23, "magnetic_order": "ferromagnetic"}, "notes_on_the_results": {"notes": ["An oxide or a halide without a gap is often a false metal, whose couplings can be far from the real crystal's.", "In this calculation it is a metal. The moment on O2 (0.16 μB) counts as induced, and not as a spin. Induced moments are by Hirshfeld's partitioning.", "All of one atom's couplings add up to: Rh +53.7 meV. The model fades them out between 12 and 24 Å, and each sum is of the faded ones, though the chief couplings are given whole.", "In the model this order is stable against every small turn, so no spiral, canting or other order lies lower.", "Moments this small change their size as they turn, which the model leaves out, so the temperatures may be wrong by a factor of two or more.", "The magnons are from linear spin-wave theory without anisotropy. Their stiffness is the geometric mean of three principal values that run from 74 to 130 meV Å². The higher magnons would be broadened by the electrons' spin flips. The model holds these small moments at a fixed size, so its magnons may be far off.", "The response is on a k-mesh of 729 points, with a smearing of 0.1 eV.", "A metal's distant couplings converge slowly. In our test on 142 metals of up to 16 atoms, by the force theorem, a k-mesh 1.5 times as fine, with the couplings faded out by 36 Å, changed the mean-field temperature by a median 1%. It changed those stiffnesses and magnon speeds that we would give as values by a median 3%, and one in ten by over 14%, and it reversed the order's stability against small turns in 9 of the metals.", "The remaining notes are on the crystal's structure and ground state.", "The ground state leaves out spin–orbit coupling, which is strong on Rh, and can change or remove the moments, and with them the order and any gap."]}, "run_times": {"this_property": ["r²SCAN single point (12 atoms, 5×5×5 k-mesh, spin-polarised, light settings): 10 s on 4 vCPUs (AMD EPYC).", "r²SCAN single point with exchange couplings (12 atoms, 9×9×9 k-mesh, spin-polarised): 13 min on 4 vCPUs (Intel Xeon).", "UppASD, classical Heisenberg Monte Carlo temperature scan with the model's ground state and spin waves (2 spins and 1,004 couplings per cell, supercells of some thousands of spins): 5.7 min on 2 vCPUs (Intel Xeon).", "Together these used 65 vCPU-minutes."]}}